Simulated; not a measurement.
{"formula": "Ba2V4Te3O18", "space_group": "C2/c", "property": "the gap in a hybrid whose exact exchange follows the crystal's screening at every distance", "method": {"name": "a range-separated dielectric-dependent hybrid, starting from the crystal as relaxed in r²SCAN", "program": "dft", "run_in": "DD-RSH-CAM with spin–orbit coupling", "in_general": "DD-RSH-CAM (Chen et al., 2018, Phys. Rev. Materials 2, 073803) has full exact exchange at short range, and at long range a share 1/ε∞, by r²SCAN. Elements beyond Ni bring spin–orbit coupling, except beside some lanthanides. Zero-point motion is omitted. On 37 semiconductors without O or Cu, at measured cells, its mean error was 0.16 eV, and plain HSE06's 0.22. Many oxides' gaps are 0.5 to 1 eV too wide. The DFT code gives the permittivity, the screening and the levels. Our own scripts fit the range, and find the band edges, taking levels between the k-mesh's points from a like hybrid of shorter range.", "caveats": ["Where a band edge is made of d levels whose shell isn't full, DD-RSH-CAM's gap can be far too wide: by 1 to 3 eV in the monoxides from MnO to NiO (Liu et al., 2020, J. Phys.: Condens. Matter 32, 015502). In our tests it is 0.7 eV too wide in TiO₂, whose shell is empty, and in LiCoO₂, whose cobalt has no moment, it is 6.5 eV where HSE06 gives 4.2."]}, "notes": ["The DFT code calculated the crystal as relaxed in r²SCAN, with no atom moved, and made its orbitals self-consistent in the dielectric-dependent hybrid DD-RSH-CAM. Here its share of exact exchange falls from 100% at short range to 25.0% at long range, and the rest is PBE's. The share is half way down when two electrons are 0.36 Å apart.", "Where a band edge is made of d levels whose shell isn't full, DD-RSH-CAM's gap can be far too wide: by 1 to 3 eV in the monoxides from MnO to NiO (Liu et al., 2020, J. Phys.: Condens. Matter 32, 015502). In our tests it is 0.7 eV too wide in TiO₂, whose shell is empty, and in LiCoO₂, whose cobalt has no moment, it is 6.5 eV where HSE06 gives 4.2."], "values": {"band_gap_by_DD-RSH-CAM_in_eV": 5.6, "excess_of_the_least_direct_gap_over_the_band_gap_by_DD-RSH-CAM_in_eV": 0.05, "electronic_permittivity_by_r²SCAN": 4.0, "inverse_range_of_the_screening_in_Å⁻¹": 1.31}, "structure": {"cell": {"a": 19.897, "b": 5.672, "c": 14.824, "beta": 99.09}, "sites": [["Ba", "8f", 0.1648, 0.0761, 0.2937], ["V", "8f", 0.0169, 0.1014, 0.101], ["V", "8f", 0.2264, 0.0269, 0.0881], ["Te", "4e", 0, 0.635, 0.25], ["Te", "8f", 0.1102, 0.3965, 0.9681], ["O", "8f", 0.0264, 0.1814, 0.9822], ["O", "8f", 0.0442, 0.1438, 0.6848], ["O", "8f", 0.054, 0.2205, 0.3764], ["O", "8f", 0.0793, 0.278, 0.1483], ["O", "8f", 0.0909, 0.3157, 0.843], ["O", "8f", 0.167, 0.1209, 0.9872], ["O", "8f", 0.1962, 0.1863, 0.6443], ["O", "8f", 0.1942, 0.4258, 0.4359], ["O", "8f", 0.2371, 0.252, 0.1593]], "relaxed_in": "r²SCAN", "starting_structure": "a measured one from the Crystallography Open Database"}, "notes_on_the_results": {"notes": ["The share at long range is the inverse of the electronic permittivity, which by perturbation theory in r²SCAN is 4.00, the mean of the principal values 3.70, 4.03 and 4.28.", "The inverse range, μ = 1.31 Å⁻¹, is fitted to the screening, as calculated at 1890 wavevectors in the random-phase approximation on r²SCAN's bands.", "Band gap in DD-RSH-CAM, with spin–orbit coupling: 5.60 eV, indirect, from the zone-boundary point k = (0.5, 0.5, 0) to a point near k = (0, 0.17, 0). The least direct gap is 5.65 eV, at the zone-boundary point k = (0.5, 0.5, 0). Without the coupling the band gap is 5.62 eV. The change that the coupling makes was found on a coarser k-mesh. Here k is in the reciprocal axes of the conventional cell."]}, "run_times": {"this_calculation": ["r²SCAN DFPT permittivity and Born charges with their ground state (54 atoms, 15 k-points, further k-points of its own for the field's response): 47 s on 16 vCPUs (AMD EPYC).", "RPA@r²SCAN dielectric matrix at one q-point with its ground state (54 atoms, 3 k-points, 3,446 empty bands, 100 eV screening cutoff): 5.8 min on 16 vCPUs (AMD EPYC).", "DD-RSH-CAM single point, 2 runs (54 atoms): 2.2 min (9 k-points) and 8.3 min (10 k-points) on 32 vCPUs (AMD EPYC).", "DD-RSH-CAM's screened stand-in single point with band energies, 2 runs (54 atoms): 6.3 min (9 k-points, bands at 6 k-points) and 8.6 min (10 k-points, bands at 5 k-points) on 32 vCPUs (AMD EPYC).", "r²SCAN+SOC single point with band energies (54 atoms, 10 k-points, with a search for the band edges over many further k-points): 1.9 min on 16 vCPUs (Intel Xeon).", "DD-RSH-CAM+SOC single point (54 atoms, 9 k-points): 55 min on 32 vCPUs (AMD EPYC).", "DD-RSH-CAM's screened stand-in+SOC single point with band energies (54 atoms, 9 k-points, bands at 3 k-points): 29 min on 32 vCPUs (AMD EPYC).", "Together these used 60 vCPU-hours."]}}